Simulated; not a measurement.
{"formula": "NbRh3", "space_group": "Pm-3m", "property": "the elastic constants, and the bulk, shear and Young's moduli", "method": {"name": "small strains, starting from the crystal as relaxed in RPBE", "program": "our DFT code", "run_in": "RPBE", "as_run": ["Our DFT code strained the relaxed crystal, in RPBE."], "in_general": "The cell is strained slightly along each independent direction, its atoms are relaxed, and the elastic constants are read from the stresses, in the ground state's own method and magnetic order. The moduli are Hill's means for a dense polycrystal at 0 K. They say how a perfect crystal gives at first, and nothing of when it yields or breaks. Our DFT code, VASP or ABINIT gives the forces and stresses, and our own scripts fit the constants to them. Outside our DFT code they also relax the atoms, and they correct VASP's stress for its cutoff."}, "notes": ["Our DFT code strained the relaxed crystal, in RPBE."], "values": {"bulk_modulus_in_GPa": 238, "shear_modulus_in_GPa": 142, "Young's_modulus_in_GPa": 355}, "structure": {"cell": {"a": 3.913}, "sites": [["Nb", "1a", 0, 0, 0], ["Rh", "3c", 0, 0.5, 0.5]], "relaxed_in": "RPBE", "starting_structure": "a measured one from the Crystallography Open Database"}, "notes_on_the_results": {"notes": ["Elastic constants in GPa (atoms relaxed under strains of about 2%): C₁₁ = 379, C₁₂ = 167, C₄₄ = 173.", "A polycrystal, by Hill's mean: bulk modulus 238 GPa, shear modulus 142 GPa, Young's modulus 355 GPa, Poisson's ratio 0.25."]}, "run_times": {"this_calculation": ["Our DFT code, RPBE relaxation in a fixed cell for the elastic constants, 2 runs (4 atoms, 19×19×19 k-mesh, 1 step): 6 to 7 s each on 16 vCPUs (AMD EPYC)."]}}